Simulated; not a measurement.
{"formula": "FeRuP4", "space_group": "P2/m", "property": "elastic stiffness", "method": {"name": "r²SCAN, from the stresses under strains of about 1% with the atoms relaxed, at 0 K", "program": "dft", "known_error": "In our tests of r²SCAN on semiconductors and insulators without moments, the bulk modulus was typically 6% from the measured one (167 crystals), and the shear modulus 4%, mostly too high (57)."}, "notes": ["The constants are the independent ones, in Voigt's notation, with x along a and y in the plane of a and b.", "The first three moduli are a polycrystal's, as Hill's means of Reuss's and Voigt's bounds, and they give the sound speeds and the Debye temperature. The hydrostatic bulk modulus is a single crystal's, in the limit of zero pressure. The minimum conductivity is Cahill's estimate of what vibrations alone would carry in the same solid fully disordered, at high temperature, and isn't the crystal's.", "An elastically stable crystal can still have unstable vibrations.", "The remaining notes are on the crystal's structure and ground state.", "r²SCAN puts the magnetic metals Cr, Fe and Co too low in energy beside many of their compounds, so one that has been made can seem unstable, most of all where that element is among its competing phases."], "caution": "The crystal's structure or ground state is in some doubt; see the notes after the results.", "values": {"bulk_modulus_GPa": 192, "shear_modulus_GPa": 158, "young_modulus_GPa": 373, "poisson_ratio": 0.18, "elastically_stable": true, "elastic_constants_GPa": {"C11": 424, "C12": 124, "C13": 98.5, "C22": 323, "C23": 37.6, "C33": 489, "C44": 107, "C55": 191, "C66": 202, "C15": -11.2, "C25": -7.7, "C35": 21.7, "C46": -6.9}, "density_g_per_cm3": 5.7, "hydrostatic_bulk_modulus_GPa": 189, "bulk_modulus_bounds_GPa": [189, 195], "shear_modulus_bounds_GPa": [152, 165], "universal_anisotropy_index": 0.47, "bulk_over_shear_modulus": 1.21, "young_moduli_along_x_y_z_GPa": [361, 286, 463], "linear_compressibilities_along_x_y_z_per_TPa": [1.28, 2.42, 1.6], "longitudinal_sound_speed_km_per_s": 8.41, "transverse_sound_speed_km_per_s": 5.27, "mean_sound_speed_km_per_s": 5.8, "debye_temperature_K": 723, "minimum_lattice_thermal_conductivity_W_per_m_K": 1.8}, "structure": {"cell": {"a": 5.023, "b": 2.82, "c": 5.771, "beta": 90.04}, "sites": [["Fe", "1a", 0, 0, 0], ["Ru", "1h", 0.5, 0.5, 0.5], ["P", "2m", 0.1584, 0, 0.6349], ["P", "2n", 0.3247, 0.5, 0.1221]], "relaxed_in": "r²SCAN", "starting_structure": "a calculated one from the Open Quantum Materials Database"}, "ground_state": {"method": "r²SCAN", "program": "dft", "energy_above_hull_meV_per_atom": 22, "magnetic_order": "none"}, "notes_on_the_results": {"notes": ["The remaining notes are on the crystal's structure and ground state.", "In r²SCAN, a gap as narrow as this crystal's is often half the real one, or less."]}, "run_times": {"this_property": ["r²SCAN relaxation in a fixed cell for the elastic constants, 8 runs (6 atoms, 600 k-points): from 9 s to 16 s (both of those: 4 steps) on 16 vCPUs (AMD EPYC), summing to 97 s."]}}